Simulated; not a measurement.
{"formula": "RbTl2TaI8", "space_group": "P2/m", "property": "relaxed structure and formation energy", "method": {"name": "r²SCAN+rVV10", "program": "our DFT code"}, "notes": ["The values with spin–orbit coupling rest on a further run, with no atom moved. All the others leave it out. In our tests on six compounds, our DFT code and VASP differed by 0.01 eV per atom on average in the coupling's effect on the formation energy.", "The hull is built from a list of measured and predicted phases of these elements, in the same method. Most of those were relaxed by a learned potential and then loosely by DFT, which in a few left the potential's cell as it was.", "In our tests the cohesive energies of 22 transition metals missed by 0.4 eV per atom on average, and a compound carries its elements' errors in proportion.", "Without spin–orbit coupling, which lowers free atoms of Tl, Pb, Bi and Po, the cohesive energy is too high.", "A label such as I1 counts that element's sites, in the structure's order.", "Our list of phases has no other structure of this formula, so none was compared.", "With spin–orbit coupling a gap in r²SCAN+rVV10 is usually too narrow, so it needn't be nearer the real one than the gap without."], "caution": "Some of these results are doubtful; see the notes after them.", "structure": {"cell": {"a": 6.831, "b": 10.245, "c": 7.856, "beta": 112.15}, "sites": [["Rb", "1a", 0, 0, 0], ["Tl", "2k", 0, 0.2297, 0.5], ["Ta", "1b", 0, 0.5, 0], ["I", "2m", 0.3253, 0, 0.7156], ["I", "2n", 0.23, 0.5, 0.7815], ["I", "4o", 0.2642, 0.3095, 0.2196]], "relaxed_in": "r²SCAN+rVV10", "before_relaxation": {"source": "a calculated one from the Alexandria database", "space_group": "P2/m", "cell": {"a": 7.212, "b": 10.291, "c": 8.38, "beta": 110.06}, "sites": [["Rb", "1a", 0, 0, 0], ["Tl", "2k", 0, 0.2325, 0.5], ["Ta", "1b", 0, 0.5, 0], ["I", "2m", 0.2885, 0, 0.7161], ["I", "2n", 0.231, 0.5, 0.7984], ["I", "4o", 0.2422, 0.3104, 0.2064]]}}, "values": {"formation_energy_eV_per_atom": -0.741, "energy_above_hull_meV_per_atom": 57, "cohesive_energy_eV_per_atom": 2.87, "band_gap_eV": 0.67, "gap_is_direct": true, "least_direct_gap_eV": 0.67, "density_g_per_cm3": 5.51, "volume_Å3_per_atom": 42.43, "magnetic_order": "none", "formation_energy_with_spin_orbit_eV_per_atom": -0.71, "band_gap_with_spin_orbit_eV": 0.56, "least_direct_gap_with_spin_orbit_eV": 0.56, "dimensions_of_bonding": 3, "is_polar": false, "nearest_neighbours_Å": {"Ta–I": 2.73, "Tl–I": 3.24, "Rb–I": 3.7}, "neighbours": {"Rb": "8 I (2 at 3.70, 4 at 3.73 and 2 at 4.30 Å)", "Tl": "6 I (2 at 3.24, 2 at 3.43 and 2 at 3.52 Å) [TlI₆ octahedron, angles 68 to 105°]", "Ta": "6 I (2 at 2.73 and 4 at 2.77 Å) [TaI₆ octahedron]", "I1": "2 Tl at 3.24 Å (93° apart) and 2 Rb at 3.70 and 4.30 Å", "I2": "1 Ta at 2.73 Å and 2 Tl at 3.52 Å", "I3": "1 Ta at 2.77 Å, 1 Tl at 3.43 Å and 1 Rb at 3.73 Å"}, "lowest_mixture_of_other_formulas": [{"formula": "RbTaI6", "space_group": "C2/c", "share_of_atoms": 0.667, "formation_energy_eV_per_atom": -0.835, "structure_is_by_analogy": true}, {"formula": "TlI", "space_group": "Cmcm", "share_of_atoms": 0.333, "formation_energy_eV_per_atom": -0.724, "structure_is_from": "the Materials Project"}], "energy_above_that_mixture_meV_per_atom": 57}, "notes_on_the_results": {"notes": ["DFT reaches this structure both by itself and after a learned potential has taken the relaxation's first steps. No distortion of lower symmetry was looked for, except any that an order of spins or orbitals brings, so the crystal may be unstable against one.", "With a gap as narrow as this crystal's, r²SCAN+rVV10 can put the wrong valley lowest, as it does in Ge.", "Through its 6 I, Tl shares edges with 2 Tl and 2 Ta. Through its 6 I, Ta shares edges with 4 Tl. That count leaves out Rb.", "The crystal's strongest bonds, judged by their lengths, formed layers before its relaxation, and now form a three-dimensional network. A bond that joins them, Rb–I, has shortened from 4.86 to 4.30 Å.", "The formation energy is relative to bcc Rb, hcp Tl, bcc Ta and solid I₂.", "No moments survive from a start with parallel spins.", "The band gap is direct, at Γ.", "Spin–orbit coupling changes the gap by at most a third, and on average narrows the direct gaps by under a third of the least one, so the bands are taken not to be inverted by it.", "At its size, the gap in r²SCAN+rVV10 is typically 20 to 40% too narrow, by our tests, and can be under half the real one."], "on_the_method": {"known_error": "On compounds with a large volume per atom in our tests, it missed measured formation enthalpies by 0.06 eV per atom and volumes by 1.7% on average. Its competing phases and elements may have used any of our builds. Put on one zero, their energies agreed within 0.13 meV per atom in nine of ten, but about one magnetic run in fifty ended in another state."}}, "run_times": {"relaxation_and_ground_state": ["The learned potential PET-MAD, first guess at the structure, which DFT may not use (12 atoms): 14 s on 4 vCPUs (Intel Xeon).", "Our DFT code, r²SCAN+rVV10 single point, 3 runs (12 atoms): from 24 s (24 k-points) to 46 s (20 k-points, spin-polarised) on 4 vCPUs (Intel Xeon), summing to 1.9 min.", "Our DFT code, r²SCAN+rVV10 single point, 2 runs (12 atoms, 96 k-points): 8 to 16 s each on 16 vCPUs.", "Our DFT code, r²SCAN+rVV10 relaxation, 4 runs (12 atoms): from 9 s (20 k-points, 5 steps) to 27 s (40 k-points, 9 steps) on 16 vCPUs (Intel Xeon), summing to 68 s.", "Our DFT code, r²SCAN+rVV10 single point with band energies, 2 runs (12 atoms, 48 k-points): 6 s (bands at 10 k-points) and 27 s (bands at 95 k-points) on 16 vCPUs.", "Our DFT code, r²SCAN+rVV10+SOC single point with band energies, 2 runs (12 atoms, 24 k-points): 23 s (bands at 9 k-points) and 29 s (with a search for the band edges over many further k-points) on 16 vCPUs (Intel Xeon).", "Together these used 56 vCPU-minutes."]}}